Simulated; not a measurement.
{"formula": "Li2MgSi", "space_group": "P-43m", "property": "point defect", "of": {"defect": "interstitial H"}, "method": {"name": "HSE06 supercell at one k-point, with the atoms held where r²SCAN left them after a search in PBEsol, and corrected for its size", "program": "VASP 6.6.1, with our DFT code for the band gap and the permittivities, our DFT code for the step to the valence-band top, and pydefect 0.10.1 for the correction", "known_error": "Hydrogen's levels were 0.09 eV from measured ones on average in eight semiconductors. Any check of this hybrid's levels against measurement, here or in the notes, used r²SCAN's step from the supercell's highest filled level to the valence-band top. None was repeated with the hybrid's own step, which is used here. That step is calculated in our DFT code, and is taken to be the same in VASP."}, "notes": ["Only its likeliest places were calculated, so a lower one may have been missed. Only the nearest neighbours are listed, so longer bonds may be left out.", "The remaining notes are on the crystal's structure and ground state.", "A real form can lie above another if it is made at high pressure or temperature. DFT can also misrank two forms, as r²SCAN puts rutile above anatase, and hcp Co above bcc."], "caution": "Some of these results are doubtful; see the notes after them.", "values": {"host_band_gap_eV": 0.49, "stable_charges": [1, -1], "transition_levels": [{"charges": "+1/-1", "above_valence_band_eV": 0.12, "below_conduction_band_eV": 0.38}]}, "structure": {"cell": {"a": 6.348}, "sites": [["Li", "1a", 0, 0, 0], ["Li", "3d", 0.5, 0, 0], ["Li", "4e", 0.227, 0.227, 0.227], ["Mg", "1b", 0.5, 0.5, 0.5], ["Mg", "3c", 0, 0.5, 0.5], ["Si", "4e", 0.7526, 0.7526, 0.7526]], "relaxed_in": "r²SCAN", "starting_structure": "a calculated one from the Materials Project"}, "ground_state": {"method": "r²SCAN", "program": "our DFT code", "energy_above_hull_meV_per_atom": 7, "magnetic_order": "none"}, "notes_on_the_results": {"notes": ["Charges from +1 to −1 were calculated, in a supercell of 64 atoms whose images lie 11.0 Å apart. There, at one mean-value k-point, away from Γ, VASP relaxed ten defect structures with PBEsol, and then, with r²SCAN, the best at each charge that the defect held. A relaxation stops, often at its first step in the second functional, once it is predicted to gain under 4 meV more in the first or 8 meV in the second, and that gain is counted. One that runs out of steps may have up to 50 meV left. The size correction (after Kumagai and Oba) uses a static permittivity of 25, from our DFT code's perturbation theory with r²SCAN. That functional gives this crystal a direct gap of only 0.46 eV, so the permittivity is a rough one, from a coarse k-mesh that avoids the points of high symmetry.", "VASP then ran HSE06 on two of the defect's structures and on the perfect cell, with the atoms held. Those are the states that were stable in r²SCAN or might become so, and the hybrid hasn't tested any other charge. The valence-band top is the perfect cell's highest level, moved by HSE06's own step from its k-point to the true top, and the gap of 0.5 eV is HSE06's by our DFT code. The step from the perfect cell's highest filled level to the valence-band top is 0.61 eV, by two HSE06 runs in our DFT code on r²SCAN's structures: the perfect supercell at its one k-point, and the crystal's own cell on a k-mesh. Having only one k-point shifts that level, usually downwards through the exact exchange, and counting the step from it cancels that error.", "As the Fermi level rises through the gap, the defect's charge goes from +1 to −1. (+1/−1) lies 0.12 eV above the valence-band top and 0.38 eV below the conduction-band bottom. It takes more than one electron at once (negative U), and there the charge 0 lies 0.11 eV higher by a hydrogen-like estimate.", "Counting from the valence-band top, the study from r²SCAN's energies, in the same gap, has (+1/−1) at 0.18 eV.", "At a charge of +1, it has 1 Si at 1.58 Å. At a charge of −1, it has 1 Li at 1.66 Å and 1 Mg at 2.00 Å, and one Li atom has moved 0.8 Å away from it.", "The remaining notes are on the crystal's structure and ground state.", "The crystal lies 7 meV per atom above another structure of this formula, one from our own calculations in space group P6_3mc.", "In r²SCAN, a gap as narrow as this crystal's is often half the real one, or less."]}, "run_times": {"this_property": ["Our DFT code, r²SCAN single point (16 atoms, 54 k-points): 8 s on 4 vCPUs (AMD EPYC).", "Our DFT code, HSE06 single point with band energies (16 atoms, 54 k-points, bands at 2 k-points): 37 s on 16 vCPUs (AMD EPYC).", "Our DFT code, r²SCAN single point with band energies (16 atoms, 5×5×5 k-mesh, bands at 4 k-points): 8 s on 4 vCPUs (AMD EPYC).", "Our DFT code, r²SCAN DFPT permittivity and Born charges with their ground state (16 atoms, 32 k-points): 2.0 min on 4 vCPUs (AMD EPYC).", "Our DFT code, r²SCAN DFPT Γ-point phonons with their ground state (16 atoms, 32 k-points): 2.8 min on 16 vCPUs (AMD EPYC).", "pydefect, finite-size charge corrections, 12 runs: 2 to 3 s each on 4 vCPUs (AMD EPYC), summing to 28 s.", "Our DFT code, HSE06 single point of the perfect supercell for the step to the valence-band top (64 atoms, 1 k-point): 25 s on 16 vCPUs (Intel Xeon).", "Our DFT code, HSE06 single point with band edges for the step to the valence-band top (16 atoms, 64 k-points): 12 s on 16 vCPUs (Intel Xeon).", "Its runs, timed or not, include those on the perfect crystal, and the semilocal search for the defect's structures."]}}